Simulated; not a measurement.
{"formula": "CdCl2", "space_group": "R-3m", "property": "the band gap as a Kohn–Sham gap plus an explicit derivative discontinuity", "method": {"name": "the GLLB-SC potential, starting from the crystal as relaxed in r²SCAN+rVV10", "program": "GPAW 26.7.0", "run_in": "GLLB-SC", "in_general": "Kuisma and colleagues' potential (2010) models exact exchange, and jumps when an electron is added. It runs self-consistently on the ground state's structure, in any antiferromagnetic order, without spin–orbit coupling. Against measured gaps (Tran and Blaha's list, 2017), at measured cells, ours err by 0.35 eV without bias for 29 common s–p semiconductors. They average 0.8 eV too high for 19 wide-gap insulators, and 0.9 too low for four copper(I) compounds. GPAW gives the levels and the discontinuity, and our own scripts find the band edges. Any check in JDFTx uses pseudopotentials from an atomic solver of our own, since it can't read GPAW's files."}, "structure": {"cell": {"a": 3.833, "c": 17.451}, "sites": [["Cd", "3a", 0, 0, 0], ["Cl", "6c", 0, 0, 0.2511]], "relaxed_in": "r²SCAN+rVV10", "starting_structure": "a measured one from the Crystallography Open Database"}, "values": {"band_gap_in_GLLB-SC_in_eV": 5.99, "excess_of_the_least_direct_gap_over_the_band_gap_in_GLLB-SC_in_eV": 0.17}, "notes_on_the_results": {"notes": ["Band gap in GLLB-SC, by GPAW, on the structure that r²SCAN+rVV10 gave: 5.99 eV, indirect, from the zone-boundary point k = (0, 0.5, 1) to Γ. The least direct gap is 6.16 eV, at Γ. Here k is in the reciprocal axes of the conventional cell.", "The Kohn–Sham levels lie 4.21 eV apart, and the derivative discontinuity raises the empty ones by 1.78 eV.", "Band gap in r²SCAN+rVV10 itself, by our DFT code in the ground state: 4.11 eV, indirect, from the zone-boundary point k = (0, 0.5, 1) to Γ."]}, "run_times": {"this_calculation": ["GPAW, GLLB-SC ground state and band-edge search (3 atoms, 196 k-points): 50 s on 16 vCPUs (AMD EPYC)."]}}